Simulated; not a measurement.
{"formula": "CaRhSb", "space_group": "Pnma", "property": "Bader charges", "method": {"name": "r²SCAN, with Bader's analysis of the density", "program": "our DFT code", "known_error": "In our tests on over 100 crystals, our DFT code's and VASP's mean charges of an element differed by 0.01 e in the median, and by about 0.3 e at most, in perchlorates, where our DFT code's match a calculation with all the electrons."}, "notes": ["A Bader charge is not an oxidation state: in a salt it's usually smaller, and in an alloy it also counts how the atoms share the space.", "Our own script averages the atoms' charges, and gives any maximum of the density on a bond between two like atoms of a non-metal or metalloid to those atoms.", "Electrons between the atoms, as in an electride, count as an atom's unless the density has a maximum there.", "The values leave out spin–orbit coupling."], "caution": "The crystal's structure or ground state is in some doubt; see the notes after the results.", "structure": {"cell": {"a": 7.359, "b": 4.59, "c": 7.707}, "sites": [["Ca", "4c", 0.0125, 0.25, 0.1961], ["Rh", "4c", 0.3162, 0.25, 0.9148], ["Sb", "4c", 0.189, 0.25, 0.5904]], "relaxed_in": "r²SCAN", "starting_structure": "a calculated one from the Open Quantum Materials Database"}, "values": {"mean_charges_e": {"Ca": 1.38, "Rh": -0.99, "Sb": -0.39}, "mean_basin_volumes_Å3": {"Ca": 13.6, "Rh": 24.3, "Sb": 27.1}}, "ground_state": {"method": "r²SCAN", "program": "our DFT code", "energy_above_hull_meV_per_atom": 14, "magnetic_order": "none"}, "notes_on_the_results": {"notes": ["The remaining notes are on the crystal's structure and ground state.", "Started from a learned potential's guess instead, DFT relaxes the crystal into another form, with space group Pnma and 21.69 Å³ per atom, which is 9 meV per atom lower.", "Another structure of this formula, one from OQMD in space group Pnma too but with its atoms arranged differently, lies 9 meV per atom below the crystal."]}, "run_times": {"this_property": ["Our DFT code, r²SCAN single point with Bader charges (12 atoms, 350 k-points): 15 s on 16 vCPUs (AMD EPYC)."]}}